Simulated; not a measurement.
{"formula": "Na3Cu3P2", "space_group": "R-3m", "property": "Bader charges", "method": {"name": "r²SCAN, with Bader's analysis of the density", "program": "our DFT code", "known_error": "In our tests on over 100 crystals, our DFT code's and VASP's mean charges of an element differed by 0.01 e in the median, and by about 0.3 e at most, in perchlorates, where our DFT code's match a calculation with all the electrons."}, "notes": ["A Bader charge is not an oxidation state: in a salt it's usually smaller, and in an alloy it also counts how the atoms share the space.", "Our own script averages the atoms' charges, and gives any maximum of the density on a bond between two like atoms of a non-metal or metalloid to those atoms."], "structure": {"cell": {"a": 5.162, "c": 19.011}, "sites": [["Na", "3a", 0, 0, 0], ["Na", "6c", 0, 0, 0.4075], ["Cu", "9d", 0.5, 0, 0.5], ["P", "6c", 0, 0, 0.2547]], "relaxed_in": "r²SCAN", "starting_structure": "a calculated one, made by putting other elements into a structure from the Materials Project or the Crystallography Open Database and relaxing it with the learned potential PET-OMat"}, "values": {"mean_charges_e": {"Na": 0.83, "Cu": -0.03, "P": -1.21}, "mean_basin_volumes_Å3": {"Na": 9.8, "Cu": 17.6, "P": 32.0}}, "ground_state": {"method": "r²SCAN", "program": "our DFT code", "energy_above_hull_meV_per_atom": 0, "magnetic_order": "none"}, "notes_on_the_results": {"notes": ["The remaining notes are on the crystal's structure and ground state.", "At its size, the gap in r²SCAN is typically 20 to 40% too narrow, by our tests, and can be under half the real one."]}, "run_times": {"this_property": ["Our DFT code, r²SCAN single point with Bader charges (8 atoms, 245 k-points): 24 s on 4 vCPUs (Intel Xeon)."]}}